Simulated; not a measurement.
{"formula": "La2Si3O9", "space_group": "P6_3/m", "property": "Seebeck coefficient against doping and temperature", "of": {"carriers": "holes"}, "method": {"name": "Boltzmann equation at a constant relaxation time, on r²SCAN's bands with spin–orbit coupling", "program": "The DFT code and BoltzTraP2 26.3.1", "known_error": "In our only tests with gaps over 1 eV in r²SCAN, on three oxides and TiCoSb, whose gaps reach 2.2 eV, it fell short of all 14 measured coefficients, typically by a third. Our checks add no k-points between the lines that a note describes, so a value can occasionally be off by several times what they show, above all where many bands cross near an edge, as in a supercell."}, "notes": ["Each mass is that of one parabolic band with as many holes and the same conductivity or Seebeck coefficient.", "The values without an axis are for grains of all orientations side by side.", "While one sign of carrier conducts, the coefficient depends on how the relaxation time changes with energy, and not on its length. The second set of values has scattering in proportion to the density of states, which in doped crystals missed measurements by more, nearly always falling short, and sometimes had the wrong sign.", "Doping only moves the Fermi level in the static crystal's bands, which is crude at 10²¹ per cm³. Phonon drag and polarons are left out, and whether the crystal can be so doped or so heated isn't calculated.", "The remaining notes are on the crystal's structure and ground state.", "The gap in r²SCAN is typically 20 to 30% too narrow, by our tests."], "caution": "Some of these results are doubtful; see the notes after them.", "structure": {"cell": {"a": 6.786, "c": 10.161}, "sites": [["La", "4f", "1/3", "2/3", 0.0272], ["Si", "6h", 0.2738, 0.0398, 0.25], ["O", "6h", 0.0338, 0.7938, 0.25], ["O", "12i", 0.0419, 0.6362, 0.6175]], "relaxed_in": "r²SCAN", "starting_structure": "a calculated one from the Materials Project"}, "values": {"net_doping_per_cm3": [1e+18, 1e+19, 1e+20, 1e+21], "seebeck_coefficient_microvolt_per_K": {"300 K": [701, 502, 306, 116], "600 K": [760, 561, 363, 165], "900 K": [791, 592, 394, 195]}, "seebeck_coefficient_with_scattering_by_density_of_states_microvolt_per_K": {"300 K": [673, 475, 281, null], "600 K": [743, 545, 347, 150], "900 K": [770, 572, 373, 172]}, "seebeck_coefficient_by_axis_microvolt_per_K": {"a": {"300 K": [676, 477, 280, 92], "600 K": [745, 546, 349, 158], "900 K": [798, 600, 402, 212]}, "c": {"300 K": [712, 514, 317, 125], "600 K": [765, 566, 368, 167], "900 K": [null, null, null, null]}}, "conductivity_over_relaxation_time_1e18_per_ohm_m_s": {"300 K": [0.0074, 0.074, 0.73, 6.6], "600 K": [0.0061, 0.061, 0.6, 5.5], "900 K": [0.0048, 0.048, 0.47, 4.4]}, "conductivity_over_relaxation_time_by_axis_1e18_per_ohm_m_s": {"a": {"300 K": [0.0035, 0.035, 0.34, 2.6], "600 K": [0.0024, 0.024, 0.23, 2.0], "900 K": [0.0018, 0.018, 0.18, 1.7]}, "c": {"300 K": [0.015, 0.15, 1.5, 15], "600 K": [0.013, 0.13, 1.3, 13], "900 K": [null, null, null, null]}}, "fermi_level_below_the_valence_band_top_eV": {"300 K": [-0.15, -0.09, -0.03, 0.05], "600 K": [-0.35, -0.23, -0.11, 0.02], "900 K": [-0.58, -0.4, -0.22, -0.02]}, "conductivity_mass_in_electron_masses": {"300 K": [3.8, 3.8, 3.8, 4.3], "600 K": [4.7, 4.7, 4.7, 5.1], "900 K": [5.9, 5.9, 5.9, 6.4]}, "seebeck_mass_in_electron_masses": {"300 K": [5.0, 5.0, 4.9, 4.3], "600 K": [3.9, 3.9, 3.9, 3.5], "900 K": [3.3, 3.3, 3.3, 3.1]}, "highest_power_factor_over_relaxation_time_1e10_W_per_m_K2_s": {"300 K": 10, "600 K": 15, "900 K": 17}, "doping_at_that_power_factor_per_cm3": {"300 K": 5e+20, "600 K": 8e+20, "900 K": 1e+21}, "seebeck_coefficient_at_that_power_factor_microvolt_per_K": {"300 K": 172, "600 K": 185, "900 K": 195}, "gap_of_these_bands_eV": 4.91}, "ground_state": {"method": "r²SCAN", "program": "dft", "energy_above_hull_meV_per_atom": 43, "magnetic_order": "none"}, "notes_on_the_results": {"notes": ["The bands have a gap of 4.91 eV, against a gap of 4.90 eV without spin–orbit coupling. r²SCAN puts empty f bands too low and filled ones too high, so these results would be unreliable if the narrow f bands of La lay near a band edge, which this calculation doesn't tell.", "Within 0.3 eV of their top, the valence bands have maxima at K (2 valleys), at a point near k = (0.12, 0.15, 0.06) (one valley, 0.21 eV lower) and at A (one valley, 0.28 eV lower). Here k is in the reciprocal axes of the conventional cell. Valleys with a barrier of under 15 meV between them count as one. Where two bands cross, the interpolation can make the crossing look like a valley.", "The sums count the calculated bands' states within 1.2 eV of the band edges, with BoltzTraP2's limit on the Fermi function's argument (fd._FD_XMAX) set to 60. For the second set, our script finds the mean squared velocity at each energy in bins of 0.005 meV, on up to eight randomly shifted k-meshes.", "BoltzTraP2 interpolated the bands from 207 k-points that symmetry leaves distinct, and misses further points near the edges by about 1 meV. The crystal's lattice planes lie up to 10.2 Å apart, so each k-point near a band edge was put on a line of 16 across the zone, at right angles to those planes. As a check, the sums were repeated with lines of half as many, and with a Fourier series that is smoother from one line to the next, each time with other random shifts. That changes the given tables of Seebeck coefficients and conductivities by 5% or less, with a coefficient's size taken as at least 86 μV/K and at most 500. Any that it changes by over 5%, or doesn't give, is null, as is an axis's coefficient wherever its conductivity is. So is any mass or power factor that rests on one, or itself changes by over 10%, or whose best doping isn't settled.", "The highest power factor is sought among the dopings of 10¹⁷ to 10²¹ per cm³ that give the coefficient the carriers' own sign, and leave the Fermi level within 0.5 eV of the gap. At 900 K it is still rising at one of those limits.", "The remaining notes are on the crystal's structure and ground state.", "Learned potentials relaxed some other structures of this formula and put them higher, and DFT didn't calculate them, so one may still be lower."]}, "run_times": {"this_property": ["r²SCAN+SOC single point with band energies, 2 runs (28 atoms, 48 k-points): 25 s (bands at 24 k-points) and 70 s (bands at 95 k-points) on 16 vCPUs (AMD EPYC).", "r²SCAN+SOC single point with band energies (28 atoms, 48 k-points, bands at 134 k-points): 5.0 min on 16 vCPUs (Intel Xeon).", "BoltzTraP2, band interpolation and Boltzmann transport, 3 runs (28 atoms, 42 bands): from 34 s (115 irreducible k-points) to 58 s (207 irreducible k-points) on 4 vCPUs (AMD EPYC), summing to 2.2 min.", "BoltzTraP2, band interpolation and search for valleys (28 atoms, 42 bands, 79 irreducible k-points): 2 s on 4 vCPUs (AMD EPYC).", "Together these used 1.9 vCPU-hours."]}}